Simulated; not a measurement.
{"formula": "Mg2ZnP2", "space_group": "P3m1", "property": "point defect", "of": {"defect": "P vacancy", "site": ["P", "1a", 0, 0, 0.6099]}, "method": {"name": "DD-RSH-CAM supercell at one k-point, with the atoms held where r²SCAN left them after a search in PBEsol, and corrected for its size", "program": "VASP 6.6.1, with our DFT code for the band gap and the permittivities, and pydefect 0.10.1 for the correction", "known_error": "Seven anion vacancies' levels were 0.2 eV from measured ones on average."}, "notes": ["Charges from +3 to −1 were calculated, in a supercell of 50 atoms whose images lie 9.6 Å apart. There, at one mean-value k-point, away from Γ, VASP relaxed twelve defect structures with PBEsol, and then, with r²SCAN, the best at each charge that the defect held. A relaxation stops, often at its first step in the second functional, once it is predicted to gain under 4 meV more in the first or 8 meV in the second, and that gain is counted. One that runs out of steps may have up to 50 meV left. The size correction (after Kumagai and Oba) uses a static permittivity of 22 to 26 by axis. Of two sites it is on the one that is lowest at a charge of +3, by 0.13 eV in PBEsol. Its other charges were started only there, and on another site its levels may differ.", "The remaining notes are on the crystal's structure and ground state.", "The gap in r²SCAN is typically 20 to 30% too narrow, by our tests."], "caution": "Some of these results are doubtful; see the notes after them.", "values": {"stable_charges": null, "transition_levels": null}, "structure": {"cell": {"a": 4.015, "c": 6.551}, "sites": [["Mg", "1a", 0, 0, 0], ["Mg", "1b", "1/3", "2/3", 0.3596], ["Zn", "1c", "2/3", "1/3", 0.7272], ["P", "1a", 0, 0, 0.6099], ["P", "1c", "2/3", "1/3", 0.1335]], "relaxed_in": "r²SCAN", "starting_structure": "a calculated one from the Materials Project"}, "ground_state": {"method": "r²SCAN", "program": "our DFT code", "energy_above_hull_meV_per_atom": 15, "magnetic_order": "none"}, "notes_on_the_results": {"notes": ["VASP then ran DD-RSH-CAM on five of the defect's structures and on the perfect cell, with the atoms held. Those are the states that were stable in r²SCAN or might become so, and the hybrid hasn't tested any other charge. The valence-band top is the perfect cell's highest level, moved by r²SCAN's step from its k-point to the true top, and the gap of 1.8 eV is DD-RSH-CAM's by our DFT code. DD-RSH-CAM's share of exact exchange falls from 100% at short range to 11% at long range, which is the inverse of the crystal's electronic permittivity, and is half way between at 0.4 Å.", "Its levels in DD-RSH-CAM aren't settled, since at a charge of 0 a carrier has a wide orbital, which in so small a cell gains up to 0.2 eV too much by exchange with itself.", "Counting from the valence-band top, the study from r²SCAN's energies, in HSE06's gap of 1.7 eV, has (+3/+2) at 0.10 eV; (+2/+1) at 0.27 eV; (+1/0) at 1.22 eV; (0/−1) at 1.32 eV. That puts (+3/+2) 1.55 eV, (+2/+1) 1.38 eV, (+1/0) 0.43 eV and (0/−1) 0.33 eV below HSE06's conduction-band bottom.", "These further numbers aren't settled. By DD-RSH-CAM's own states, at +3, +2, +1, 0 and −1, (+3/+2) lies 0.13 eV above the valence-band top, (+2/+1) lies 0.22 eV above the valence-band top, (+1/0) lies 0.43 eV below the conduction-band bottom and (0/−1) lies 0.41 eV below the conduction-band bottom. The energy of so spread an electron depends on the cell. At its one k-point, the perfect crystal's lowest empty level lies 0.21 eV above the conduction-band bottom, and the electron gains up to 0.21 eV by exchange with itself."]}, "run_times": {"this_property": ["Our DFT code, r²SCAN DFPT permittivity and Born charges with their ground state (5 atoms, 196 k-points, 600-point k-mesh for the density and further k-points of its own for the field's response): 67 s on 4 vCPUs (AMD EPYC).", "Our DFT code, RPA@r²SCAN dielectric matrix at one q-point with its ground state (5 atoms, 9 k-points, 821 empty bands, 150 eV screening cutoff): 16 s on 4 vCPUs (AMD EPYC).", "Our DFT code, DD-RSH-CAM single point (5 atoms, 196 k-points): 22 s on 16 vCPUs (AMD EPYC).", "Our DFT code, DD-RSH-CAM's screened stand-in single point with band energies (5 atoms, 196 k-points, bands at 3 k-points): 36 s on 16 vCPUs (AMD EPYC).", "Our DFT code, r²SCAN single point (5 atoms, 144 k-points): 5 s on 4 vCPUs (AMD EPYC).", "Our DFT code, HSE06 single point with band energies (5 atoms, 196 k-points, bands at 3 k-points): 33 s on 16 vCPUs (AMD EPYC).", "Our DFT code, r²SCAN single point with band energies (5 atoms, 243 k-points, bands at 4 k-points): 6 s on 4 vCPUs (AMD EPYC).", "Our DFT code, r²SCAN DFPT Γ-point phonons, permittivity and Born charges with their ground state (5 atoms, 196 k-points, 600-point k-mesh for the density and further k-points of its own for the field's response): 52 s on 4 vCPUs (AMD EPYC 9R45).", "pydefect, finite-size charge corrections, 17 runs: 2 s each on 4 vCPUs (AMD EPYC), summing to 34 s.", "Its runs, timed or not, include those on the perfect crystal, and the semilocal search for the defect's structures."]}}